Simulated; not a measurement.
{"formula": "Ag3Bi3GeS8", "space_group": "R-3m", "property": "elastic stiffness", "method": {"name": "r²SCAN, from the stresses under strains of about 1% with the atoms relaxed, at 0 K", "program": "dft", "known_error": "In our tests of r²SCAN on semiconductors and insulators without moments, the bulk modulus was typically 6% from the measured one (167 crystals), and the shear modulus 4%, mostly too high (57). The strained cells have tetrahedra with Blöchl's correction."}, "notes": ["The constants are the independent ones, in Voigt's notation, with x along a and y in the plane of a and b.", "The first three moduli are a polycrystal's, as Hill's means of Reuss's and Voigt's bounds, and they give the sound speeds and the Debye temperature. The hydrostatic bulk modulus is a single crystal's, in the limit of zero pressure. The minimum conductivity is Cahill's estimate of what vibrations alone would carry in the same solid fully disordered, at high temperature, and isn't the crystal's.", "An elastically stable crystal can still have unstable vibrations.", "The values leave out spin–orbit coupling.", "The remaining notes are on the crystal's structure and ground state.", "r²SCAN puts Cu's and Ag's filled d levels too high, so such a compound's gap is typically 0.6 to 1.1 eV too narrow, and can close."], "structure": {"cell": {"a": 7.911, "c": 19.024}, "sites": [["Ag", "9d", 0.5, 0, 0.5], ["Bi", "9e", 0.5, 0, 0], ["Ge", "3a", 0, 0, 0], ["S", "6c", 0, 0, 0.2478], ["S", "18h", 0.1448, 0.8552, 0.0768]], "relaxed_in": "r²SCAN", "starting_structure": "a calculated one from the Alexandria database"}, "values": {"bulk_modulus_GPa": 61.4, "shear_modulus_GPa": 20.8, "young_modulus_GPa": 56.1, "poisson_ratio": 0.35, "elastically_stable": true, "elastic_constants_GPa": {"C11": 111, "C12": 45.2, "C13": 43.7, "C33": 75.8, "C44": 12.9, "C14": -1.3}, "density_g_per_cm3": 6.18, "hydrostatic_bulk_modulus_GPa": 60.3, "bulk_modulus_bounds_GPa": [60.3, 62.5], "shear_modulus_bounds_GPa": [18.9, 22.7], "universal_anisotropy_index": 1.0, "bulk_over_shear_modulus": 2.95, "young_moduli_along_x_y_z_GPa": [80.6, 80.6, 51.3], "linear_compressibilities_along_x_y_z_per_TPa": [4.01, 4.01, 8.56], "longitudinal_sound_speed_km_per_s": 3.8, "transverse_sound_speed_km_per_s": 1.83, "mean_sound_speed_km_per_s": 2.06, "debye_temperature_K": 216, "minimum_lattice_thermal_conductivity_W_per_m_K": 0.51}, "ground_state": {"method": "r²SCAN", "program": "dft", "energy_above_hull_meV_per_atom": 74, "magnetic_order": "none"}, "run_times": {"this_property": ["r²SCAN relaxation in a fixed cell for the elastic constants, 4 runs (15 atoms, 9×9×9 k-mesh, 3 steps): 25 to 56 s each on 16 vCPUs, summing to 2.9 min."]}}